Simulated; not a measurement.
{"formula": "Cr2TaSe6", "space_group": "C2/m", "property": "magnetic moments under pressure", "method": {"name": "r²SCAN+rVV10, from cells of slightly less and more volume with the shape and atoms relaxed, at 0 K", "program": "dft", "known_error": "In our tests of r²SCAN on three strongly magnetic metals, the net moment's fall with pressure was within 12% of the measured one in two of them, but three times too small in YFe₂, and in 29 crystals whose d ln m/d ln V was 1 or more, another meta-GGA found no magnetic order in half, and typically differed by a factor of two in the rest."}, "notes": ["Its molecules, chains or layers are only weakly bound to one another, so the modulus, and any slope per GPa, is rough.", "The values leave out spin–orbit coupling.", "The remaining notes are on the crystal's structure and ground state.", "Without a U, r²SCAN+rVV10 can turn an insulating sulfide or selenide with moments into a metal, as r²SCAN did GaV₄S₈ in our tests, though most such metals had no gap in HSE06 either.", "r²SCAN+rVV10 can give a metal moments that are too large, or that the real one lacks, and can choose the wrong order."], "caution": "The crystal's structure or ground state is in some doubt; see the notes after the results.", "structure": {"cell": {"a": 15.904, "b": 3.531, "c": 7.401, "beta": 107.54}, "sites": [["Cr", "4i", 0.3351, 0, 0.6712], ["Ta", "2a", 0, 0, 0], ["Se", "4i", 0.168, 0, 0.0879], ["Se", "4i", 0.1712, 0, 0.572], ["Se", "4i", 0.5015, 0, 0.747]], "relaxed_in": "r²SCAN+rVV10", "starting_structure": "a calculated one from the Alexandria database"}, "values": {"log_moment_slope_with_log_volume": 0.36, "hydrostatic_bulk_modulus_GPa": 32.6}, "ground_state": {"method": "r²SCAN+rVV10", "program": "dft", "energy_above_hull_meV_per_atom": 26, "magnetic_order": "ferromagnetic", "kind_of_order_is_decided_in_this_method": false}, "notes_on_the_results": {"notes": ["With 2% less and more volume (steps of 0.02 in ln V), and the shape and atoms relaxed, in the same magnetic order, the pressure changes by +0.73 and −0.58 GPa, which is a bulk modulus of 32.6 GPa. Each 1% of volume changes a by 0.50%, b by 0.16% and c by 0.50%, and the angles too.", "The integral of the spin density's size, which is 0.81 μB per atom, changes by −0.71% when squeezed and by +0.74% when stretched, so d ln m/d ln V is 0.36. The net moment changes by +0.012 and −0.015 μB per formula unit.", "The remaining notes are on the crystal's structure and ground state.", "The magnetic order is undecided, since the lowest states are too close to rank with confidence."]}, "run_times": {"this_property": ["r²SCAN+rVV10 relaxation in a fixed cell, 9 runs (9 atoms, 525 k-points, spin-polarised): from 34 s (3 steps) to 67 s (4 steps) on 16 vCPUs, summing to 7.5 min."]}}